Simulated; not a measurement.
{"formula": "RbLiPaBr6", "space_group": "P-31c", "property": "refractive index and optical absorption", "method": {"name": "r²SCAN+rVV10 by independent particles, moved to HSE06's gap, without excitons, local fields, phonons or spin–orbit coupling", "program": "dft", "known_error": "We have no test on magnets, and in our tests on 54 other crystals with direct gaps over 1.2 eV, it missed the refractive index measured below the gap by 3% on average."}, "notes": ["Spin–orbit coupling, which is left out, splits a partly filled f shell, and may change the gap and this spectrum markedly.", "The onsets share the error of HSE06's gap. We have no test on such magnets, and in our tests on four magnetic dioxides of actinides HSE06 missed the measured gap by 0.3 eV on average.", "The remaining notes are on the crystal's structure and ground state.", "Few compounds of Pa have been made, so a missing competing phase is likelier than usual.", "A partly filled 5f shell has several states in r²SCAN, and a calculation can end in one that is up to 0.1 eV per atom above the lowest, with another gap and another ranking of the magnetic orders.", "r²SCAN puts the filled 5f levels of protactinium too high and the empty ones too low, so the real gap may be much wider than r²SCAN's, as it was by 1.5 to 2 eV in our tests of three dioxides.", "With spin–orbit coupling a gap in r²SCAN+rVV10 is usually too narrow, so it needn't be nearer the real one than the gap without.", "r²SCAN+rVV10 can choose the wrong magnetic order, or give one to a crystal that really has none."], "caution": "Some of these results are doubtful; see the notes after them.", "structure": {"cell": {"a": 7.138, "c": 14.822}, "sites": [["Rb", "2b", 0, 0, 0], ["Li", "2c", "1/3", "2/3", 0.25], ["Pa", "2d", "2/3", "1/3", 0.25], ["Br", "12i", 0.0061, 0.3712, 0.1415]], "relaxed_in": "r²SCAN+rVV10", "starting_structure": "a calculated one from the Alexandria database"}, "values": {"refractive_index_at_long_wavelengths": 1.69, "electronic_permittivity": 2.86, "refractive_index_at_589_nm": 1.72, "refractive_index_at_589_nm_by_polarisation": {"across c": 1.72, "along c": 1.71}, "birefringence_at_long_wavelengths": 0.013, "birefringence_at_589_nm": 0.014, "abbe_number": 39, "onset_of_direct_absorption_at_1_per_μm_eV": 4.73, "onset_above_band_gap_eV": 1.35, "onset_of_direct_absorption_at_10_per_μm_eV": 5.87, "direct_absorption_at_589_nm_per_μm": 0, "efficiency_of_an_ideal_solar_cell_0.5_μm_thick_by_direct_absorption_percent": 0.1}, "ground_state": {"method": "r²SCAN+rVV10", "program": "dft", "energy_above_hull_meV_per_atom": 28, "magnetic_order": "ferromagnetic", "kind_of_order_is_decided_in_this_method": false}, "notes_on_the_results": {"notes": ["Every transition is moved up by 2.11 eV, which makes the least direct gap 3.38 eV, as in HSE06. That is also its band gap.", "The transition across r²SCAN+rVV10's least direct gap, at Γ, is forbidden or nearly so: its Kane energy 2|p|²/m is under 0.01 eV. The first transition at that point whose mean Kane energy is 1 eV or more lies 2.91 eV higher.", "Direct absorption that is under 1 per μm, but can still matter in a thick piece, begins at the least direct gap of 3.38 eV.", "The polarisations' onsets lie close together: their spread, from where one reaches 1 per μm to where all do, is 0.04 eV.", "Up to 10 eV, the mean ε₂, smoothed by 0.1 eV, has peaks of 0.35 at 4.9 eV, 2.2 at 6.4 eV and 4.5 at 8.0 eV.", "The shift exceeds the gap that it corrects, so the strength of the absorption near the edge is uncertain. Where that absorption is strong, the index is uncertain too, even at long wavelengths. In a magnet one shift for all transitions is crude, and those within an ion's own shell, which colour many such crystals, are missing. With Pa, spin–orbit coupling could lower the edge by anything from almost nothing to about 1.2 eV, and no value from this spectrum is corrected for that. If p, d or f levels of Pa form a band edge, spin–orbit coupling mixes them, which can brighten a weak or forbidden transition, though not one that parity forbids. r²SCAN+rVV10 misplaces the f levels of Pa, so the transitions from or to them are unreliable.", "The remaining notes are on the crystal's structure and ground state.", "The ground state's moments on protactinium are the spins alone, without the orbital moments that spin–orbit coupling brings. The real moments on protactinium, and their order, may be quite different, or they may vanish.", "The magnetic order is undecided, since the lowest states are too close to rank with confidence. The spins lie 7.1 Å or more apart and hardly couple, so they would be paramagnetic at all but the lowest temperatures."]}, "run_times": {"this_property": ["HSE06 single point with band energies (18 atoms, 12 k-points, bands at 3 k-points, spin-polarised): 3.5 min on 16 vCPUs (AMD EPYC).", "HSE06 single point with band energies (18 atoms, 12 k-points, bands at 3 k-points, spin-polarised): 3.6 min on 32 vCPUs (Intel Xeon).", "PBEsol+U single point, 2 runs (18 atoms, 4 k-points, spin-polarised): 16 to 21 s each on 4 vCPUs (Intel Xeon).", "PBEsol+U search for the lowest filling of the orbitals (18 atoms, 4 k-points, spin-polarised, light settings): 46 s on 4 vCPUs (Intel Xeon).", "r²SCAN+rVV10 single point with independent-particle optics, 2 runs (18 atoms, 75 k-points, spin-polarised): 87 s (1 k-point for the optics, 55 empty bands) and 8.9 min (135 empty bands, k·p interpolation between the k-points) on 16 vCPUs (Intel Xeon).", "Together these used 5.7 vCPU-hours."]}}